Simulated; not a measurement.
{"formula": "TiNbGaAl", "space_group": "Pmmm", "property": "relaxed structure and formation energy", "method": {"name": "r²SCAN", "program": "dft", "known_error": "On alloys and other crystals with few anions or none in our tests, it missed measured formation enthalpies by 0.05 eV per atom and volumes by 1.5% on average. Its competing phases and elements may have used any of our builds. Put on one zero, their energies agreed within 0.13 meV per atom in nine of ten, but about one magnetic run in fifty ended in another state."}, "notes": ["A learned potential took the relaxation's first steps, and DFT finished it. No distortion of lower symmetry was looked for, except any that an order of spins or orbitals brings, so the crystal may be unstable against one.", "The hull is built from a list of measured and predicted phases of these elements, in the same method. Most of those were relaxed by a learned potential and then loosely by DFT, which in a few left the potential's cell as it was.", "In our tests the cohesive energies of 22 transition metals missed by 0.4 eV per atom on average, and a compound carries its elements' errors in proportion.", "The states at the Fermi level are averaged over about 0.1 eV.", "Our list of phases has no other structure of this formula, so none was compared."], "values": {"formation_energy_eV_per_atom": -0.44, "energy_above_hull_meV_per_atom": 44, "cohesive_energy_eV_per_atom": 4.83, "band_gap_eV": 0.0, "states_at_fermi_level_per_eV_per_atom": 0.53, "unenhanced_sommerfeld_coefficient_mJ_per_K2_per_mol_of_atoms": 1.24, "density_g_per_cm3": 6.16, "volume_Å3_per_atom": 16.01, "magnetic_order": "none", "dimensions_of_bonding": 3, "is_polar": false, "nearest_neighbours_Å": {"Ga–Al": 2.8, "Ti–Nb": 2.8}, "neighbours": {"Ti": "4 Nb at 2.80 Å, 4 Ga at 2.83 Å and 4 Al at 2.87 Å [cuboctahedron]", "Nb": "4 Ti at 2.80 Å, 4 Al at 2.83 Å and 4 Ga at 2.87 Å [cuboctahedron]", "Ga": "4 Al at 2.80 Å, 4 Ti at 2.83 Å and 4 Nb at 2.87 Å [cuboctahedron]", "Al": "4 Ga at 2.80 Å, 4 Nb at 2.83 Å and 4 Ti at 2.87 Å [cuboctahedron]"}, "shortest_distances_of_other_pairs_Å": {"Ti–Ti": 3.9, "Nb–Nb": 3.9, "Ga–Ga": 3.9, "Al–Al": 3.9}, "lowest_mixture_of_other_formulas": [{"formula": "TiNbGa", "space_group": "P6_3/mmc", "share_of_atoms": 0.5, "formation_energy_eV_per_atom": -0.471, "structure_is_from": "Alexandria"}, {"formula": "NbAl3", "space_group": "I4/mmm", "share_of_atoms": 0.333, "formation_energy_eV_per_atom": -0.481, "structure_is_from": "the Materials Project"}, {"formula": "TiGa", "space_group": "P4/mmm", "share_of_atoms": 0.167, "formation_energy_eV_per_atom": -0.527, "structure_is_from": "the Materials Project"}], "energy_above_that_mixture_meV_per_atom": 44}, "structure": {"cell": {"a": 3.9, "b": 4.014, "c": 4.089}, "sites": [["Ti", "1a", 0, 0, 0], ["Nb", "1f", 0.5, 0.5, 0], ["Ga", "1d", 0.5, 0, 0.5], ["Al", "1g", 0, 0.5, 0.5]], "relaxed_in": "r²SCAN", "before_relaxation": {"source": "a calculated one from the Alexandria database", "space_group": "Pmmm", "cell": {"a": 3.896, "b": 4.032, "c": 4.139}, "sites": [["Ti", "1a", 0, 0, 0], ["Nb", "1f", 0.5, 0.5, 0], ["Ga", "1d", 0.5, 0, 0.5], ["Al", "1g", 0, 0.5, 0.5]]}}, "notes_on_the_results": {"notes": ["The formation energy is relative to ω-Ti (lower in r²SCAN than its usual form), bcc Nb, α-Ga and fcc Al.", "No lower state came from starting with parallel or opposed spins."]}, "run_times": {"relaxation_and_ground_state": ["The learned potential PET-MAD, first guess at the structure, which DFT may not use (4 atoms): 11 s on 4 vCPUs (Intel Xeon).", "r²SCAN single point, 11 runs: from 5 s (4 atoms, 504 k-points, light settings) to 11 s (8 atoms, 250 k-points, spin-polarised, light settings) on 4 vCPUs (AMD EPYC), summing to 88 s.", "r²SCAN relaxation (4 atoms, 588 k-points, 5 steps): 12 s on 4 vCPUs (AMD EPYC).", "r²SCAN relaxation (4 atoms, 3,168 k-points, 4 steps): 10 s on 16 vCPUs (AMD EPYC).", "r²SCAN single point with band energies (4 atoms, 686 k-points, bands at 530 k-points): 13 s on 4 vCPUs (AMD EPYC).", "Together these used 11 vCPU-minutes."]}}